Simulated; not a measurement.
{"formula": "BiInAl2S6", "space_group": "C2/c", "property": "electric field gradients and quadrupole couplings", "method": {"name": "r²SCAN", "program": "dft", "known_error": "In our tests on 74 crystals, 83 quadrupole couplings of various elements lay typically 10% from the measured ones, and within 25% four times in five, though small ones can be far off."}, "notes": ["The gradients are for atoms at rest. Vzz is the tensor's principal value of largest size. A coupling is the size of eQVzz/h, for the isotope's tabulated quadrupole moment Q (Stone, IAEA, INDC(NDS)-0833, 2021, and for Bi arXiv:2503.19488). A site's number counts its element's sites in the structure's order. The gradients are calculated with harder PAW data than usual, which can change the gradients at elements other than Bi by about a tenth.", "Spin–orbit coupling is left out, which can move the gradients at and beside Bi and In. In our tests it moved some heavy elements' by next to nothing, and Bi's in Bi₂Se₃ by over half."], "caution": "Some of these results are doubtful; see the notes after them.", "values": {"sites": {"Bi": {"Vzz_1e21_V_per_m2": 6.59, "asymmetry": 0.19, "Vzz_axis": "at 45° to its shortest bond (to S)", "isotope": "209Bi", "quadrupole_coupling_size_MHz": 67.2, "highest_NQR_line_MHz": 11.2}, "In": {"Vzz_1e21_V_per_m2": -11.3, "asymmetry": 0.28, "isotope": "115In", "quadrupole_coupling_size_MHz": 211, "highest_NQR_line_MHz": 34.9}, "Al": {"Vzz_1e21_V_per_m2": -0.42, "asymmetry": 0.95, "isotope": "27Al", "quadrupole_coupling_size_MHz": 1.5, "highest_NQR_line_MHz": 0.399}, "S1": {"Vzz_1e21_V_per_m2": 3.57, "asymmetry": 0.61, "isotope": "33S", "quadrupole_coupling_size_MHz": 6.0, "highest_NQR_line_MHz": 3.18}, "S2": {"Vzz_1e21_V_per_m2": -9.96, "asymmetry": 0.16, "isotope": "33S", "quadrupole_coupling_size_MHz": 16.7, "highest_NQR_line_MHz": 8.39}, "S3": {"Vzz_1e21_V_per_m2": -11.6, "asymmetry": 0.15, "isotope": "33S", "quadrupole_coupling_size_MHz": 19.5, "highest_NQR_line_MHz": 9.77}}}, "structure": {"cell": {"a": 12.234, "b": 11.726, "c": 6.556, "beta": 101.14}, "sites": [["Bi", "4e", 0, 0.1017, 0.25], ["In", "4e", 0, 0.7136, 0.25], ["Al", "8f", 0.1892, 0.4137, 0.2978], ["S", "8f", 0.1226, 0.1018, 0.6537], ["S", "8f", 0.1267, 0.2598, 0.1056], ["S", "8f", 0.1386, 0.4256, 0.6134]], "relaxed_in": "r²SCAN", "starting_structure": "a calculated one from the Alexandria database"}, "ground_state": {"method": "r²SCAN", "program": "dft", "energy_above_hull_meV_per_atom": 35, "magnetic_order": "none"}, "notes_on_the_results": {"notes": ["By Löwdin's projections, Bi's p orbital along the axis of Vzz holds 0.68 electrons, and the two across it 0.71 each on average. These counts move charge from anions to cations, so they compare only between sites with like neighbours, and to about 0.03 electron. In our tests an imbalance of under 0.2 electron followed the gradient poorly.", "Where the asymmetry is near 1, Vzz's sign and axis say little.", "The remaining notes are on the crystal's structure and ground state.", "Spin–orbit coupling narrows the gap in r²SCAN little, if at all. In our tests on such compounds of Pb, Bi or Po, that gap was typically 20 to 30% narrower than HSE06's, which may itself be too wide."]}, "run_times": {"this_property": ["r²SCAN single point with electric field gradients (20 atoms, 90 k-points, 800 eV cutoff): 23 s on 16 vCPUs (AMD EPYC).", "r²SCAN single point (20 atoms, 90 k-points): 15 s on 16 vCPUs (AMD EPYC).", "Together these used 10 vCPU-minutes."]}}